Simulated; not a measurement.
{"material": "amorphous SiO₂/largely crystalline HfO₂ with an oxide layer of 50% Al and 50% P", "family": "dipole layers between amorphous silica and largely crystalline hafnia", "design": {"dopant": "P", "codopant": "Al", "share": 50}, "added_cations_1e14_per_cm2": {"Al": 3.63, "P": 3.63}, "method": "Learned potentials made this structure. NEP89 quenched the two films, and PET-MAD relaxed them, and then, with every mass set to 25 u, melted the middle of the stack at 5000 K, held it at 3200 K for 4.5 ps, cooled it to 1400 K in 9 ps and then to 100 K, and relaxed it. r²SCAN at 500 eV (PAW, Γ point, dipole correction) then relaxed it for up to 12 steps, towards 0.12 eV/Å. Atoms tagged 0 stayed where the potentials put them, and those tagged 2 moved as one body. The undoped stacks' and crystalline oxides' values were calculated beforehand in the DFT code, with the same PAW files. A threshold shift is the vacuum step of a blank, which is the same stack with a layer of HfO₂, less this stack's. In trials with P alone, no chain of bonds joined the silica to the hafnia in 3 of 16 cells. The shift of such a cell is that of two separate faces with the oxide between them, and not of a bonded gate stack.", "check_against_measurements": "This method missed its check: for six elements, differences between mean shifts were 0.32 V off, where 0.25 was allowed and predicting no change gives 0.44. That supports a large change's direction, and not its size. The other quantities are unchecked. Measured with Al alone, in other stacks: +40 mV for each 10¹⁴/cm² (Suarez-Segovia et al., IEEE Electron Device Letters), and +0.12 V for 0.56 nm of its oxide (Zheng et al., IEEE Transactions on Electron Devices, 2022). No measured shift was compared for P.", "limits": "There is no silicon channel, gate metal or fixed charge, and the layer was put at the interface by hand. The potentials have no explicit long-range electrostatics. PET-MAD's energies favour large dipoles more than r²SCAN's do, so it probably exaggerates differences between layers. The slab's free faces can set its gap. The melt's height is fixed by an assumed volume for each oxide, which the added thickness mostly repeats.", "note": "This is one small glass. Its step scatters from glass to glass by 0.6 to 1.2 V, depending on the layer, so only the mean of many is a prediction. A state's shares are as the DFT code divides it among the atoms, and another division would give other shares.", "zero_of_the_shifts": "The blank only adds HfO₂ to HfO₂, which should shift nothing, yet its vacuum step lies 0.26 ± 0.05 V from that of the stack with no layer, for an unknown cause. So the zero of these shifts is unsure by about that much, and those from the blank were mostly more negative than the measured ones. This layer's mean shift is negative from the blank and positive from the stack with no layer, so the calculation doesn't show which way it moves a threshold.", "threshold_shift_of_all_cells_V": {"mean": -0.025, "standard_error": 0.11, "cells": 124, "mean_from_the_stack_with_no_layer": 0.246}, "r2SCAN": {"vacuum_step_hafnia_less_silica_eV": -3.941, "slab_gap_eV": 2.132, "highest_filled_state_shares": {"O": 0.96, "Si": 0.04, "Hf": 0.0, "Al": 0.0, "P": 0.0}, "lowest_empty_state_shares": {"O": 0.44, "Si": 0.0, "Hf": 0.56, "Al": 0.0, "P": 0.0}, "threshold_shift_V": 2.602, "largest_force_left_eV_per_angstrom": 0.085, "dopants": {"Al": {"effective_coordination_number": 3.93, "oxygen_bond_angstrom": 1.774, "share_of_its_oxygens_on_Si": 0.41, "share_of_its_oxygens_on_Hf": 0.41}, "P": {"effective_coordination_number": 3.89, "oxygen_bond_angstrom": 1.536, "share_of_its_oxygens_on_Si": 0.19, "share_of_its_oxygens_on_Hf": 0.69}}, "Si_O_Si_bridges": 43, "oxygens_on_one_Si": 10, "O_O_bonds": 0}, "structure_from_the_learned_potentials": {"cell_angstrom": [10.5, 10.5, 30.0], "elements": "O Si O O O O Si O O O Si O O O Si O O Si O Si O Si O O O Si O Si Si O Si Si O O O O Si O O O O O Si O O O O O Si Si Si Si O O O O O O O O Si O O Si Si Si O O Si O Si O Hf O O O Hf Hf Hf O O O Hf Hf O O O Hf Hf O O Hf O O O O Hf O O Hf Hf Hf O O O O O O Hf O Hf O O O O O Hf O Hf Hf O Hf O Hf O O O O O O Hf O Hf O O O O O Hf Hf O O O O O O O O Al O O O O P O P Al O O Al O O O P Al O P O", "tags": "101011110110010110111010100010111101110000100001001010100100000101101100222222211122122112121111122112221122211121212121212121212211221212111211111111111111111111111111", "positions_angstrom": [[3.99, 1.738, 12.191], [9.276, 6.598, 9.012], [1.043, 9.326, 10.135], [2.996, 5.014, 5.295], [8.36, 1.76, 11.449], [3.632, 7.697, 13.485], [3.233, 6.883, 12.172], [10.34, 0.159, 12.123], [1.563, 6.036, 7.026], [8.786, 6.344, 10.511], [10.309, 10.301, 10.532], [9.256, 2.443, 7.58], [2.486, 1.594, 9.02], [8.58, 0.582, 13.943], [8.118, 1.306, 7.469], [8.696, 9.998, 10.27], [4.14, 5.523, 12.181], [5.619, 5.34, 8.566], [2.743, 10.123, 11.786], [2.687, 9.259, 10.43], [6.147, 1.96, 13.562], [3.418, 9.474, 7.55], [1.82, 1.598, 13.497], [8.483, 7.932, 8.494], [3.601, 0.004, 14.275], [4.455, 5.193, 5.998], [5.246, 6.572, 5.636], [1.819, 4.564, 6.363], [8.23, 0.134, 15.421], [4.248, 5.209, 7.656], [3.047, 0.697, 12.956], [1.19, 2.309, 9.711], [1.455, 4.25, 13.473], [1.647, 6.506, 12.227], [0.328, 7.123, 8.959], [6.826, 5.481, 12.409], [9.295, 1.286, 12.681], [1.444, 2.841, 11.21], [0.644, 3.569, 8.867], [4.739, 2.2, 7.712], [10.146, 8.079, 6.585], [4.772, 8.794, 6.974], [0.793, 5.72, 13.321], [6.522, 4.073, 8.047], [7.016, 1.912, 6.435], [3.622, 9.763, 9.152], [6.17, 6.789, 8.094], [6.17, 0.681, 11.143], [5.922, 2.996, 6.956], [5.887, 7.631, 6.721], [7.612, 0.757, 10.389], [8.675, 8.676, 7.068], [4.369, 4.416, 18.335], [8.685, 10.321, 7.117], [0.046, 1.171, 9.699], [0.257, 4.085, 6.26], [2.465, 3.141, 6.884], [3.284, 7.787, 10.804], [2.119, 8.528, 7.403], [7.323, 1.287, 8.884], [10.026, 3.853, 7.713], [3.101, 0.407, 6.816], [5.366, 3.873, 5.696], [5.562, 4.948, 11.608], [0.922, 7.451, 7.465], [5.574, 1.919, 12.08], [5.712, 3.357, 11.37], [9.201, 5.213, 8.114], [1.1, 2.844, 12.797], [5.479, 5.512, 10.105], [3.167, 1.871, 7.564], [7.318, 8.254, 6.231], [9.738, 2.432, 23.175], [8.383, 9.436, 24.636], [3.133, 5.932, 24.645], [8.383, 5.932, 24.637], [9.751, 5.931, 23.168], [7.082, 4.18, 24.274], [9.751, 9.433, 23.166], [4.267, 9.233, 20.983], [9.294, 9.492, 21.016], [4.169, 7.412, 18.684], [1.836, 7.682, 24.275], [7.088, 7.683, 24.266], [9.399, 7.079, 18.749], [8.325, 0.696, 22.685], [5.933, 2.434, 24.703], [7.85, 4.378, 17.096], [2.364, 8.682, 18.058], [3.075, 4.174, 22.694], [2.078, 1.731, 20.202], [1.828, 0.684, 24.282], [7.594, 3.42, 15.516], [1.929, 7.969, 19.835], [6.934, 5.231, 20.364], [6.183, 8.465, 17.333], [5.538, 9.029, 19.124], [0.681, 2.432, 24.705], [5.604, 4.18, 22.89], [5.187, 4.47, 20.246], [1.482, 3.396, 20.982], [4.499, 5.932, 23.173], [0.355, 4.18, 22.892], [5.943, 5.937, 24.695], [3.681, 10.042, 18.656], [10.094, 2.705, 21.087], [3.087, 7.684, 22.691], [5.603, 0.686, 22.89], [4.486, 2.434, 23.182], [9.373, 0.958, 18.889], [3.83, 0.916, 20.183], [9.228, 4.095, 18.615], [5.944, 9.431, 24.696], [8.64, 9.319, 18.013], [5.614, 7.684, 22.879], [7.417, 2.496, 20.775], [7.082, 0.685, 24.274], [4.52, 2.688, 21.025], [4.498, 9.434, 23.174], [4.886, 6.847, 16.905], [3.124, 2.435, 24.663], [8.694, 7.651, 20.563], [8.326, 4.173, 22.686], [8.533, 4.086, 20.559], [0.692, 5.936, 24.699], [6.913, 0.778, 16.0], [3.132, 9.435, 24.647], [4.178, 6.011, 21.029], [0.355, 0.687, 22.891], [3.074, 0.696, 22.696], [8.026, 7.509, 17.129], [6.89, 7.939, 20.012], [1.83, 4.179, 24.281], [8.375, 2.434, 24.654], [1.336, 4.716, 19.635], [0.365, 7.683, 22.882], [9.578, 5.851, 21.098], [8.338, 7.684, 22.681], [8.07, 0.703, 20.494], [0.133, 5.54, 18.238], [6.265, 0.244, 19.858], [0.691, 9.43, 24.698], [9.148, 5.874, 16.61], [6.664, 5.953, 17.556], [7.848, 7.835, 13.086], [1.481, 6.932, 17.195], [3.389, 5.71, 16.02], [9.735, 5.807, 13.122], [4.113, 8.92, 14.566], [1.169, 4.639, 16.66], [4.972, 2.957, 16.234], [0.649, 9.847, 17.931], [9.547, 0.434, 16.393], [1.881, 5.859, 16.078], [8.147, 8.919, 15.361], [4.989, 3.079, 17.746], [3.322, 7.638, 20.827], [3.692, 8.389, 16.244], [6.75, 6.952, 15.278], [6.332, 2.253, 15.211], [5.896, 9.046, 14.215], [10.027, 2.638, 13.124], [6.453, 3.231, 18.265], [7.083, 8.13, 14.336], [8.343, 6.276, 12.178], [4.3, 1.932, 18.442], [9.721, 10.391, 17.851], [1.237, 6.396, 14.804]]}, "structure_after_r2SCAN": {"cell_angstrom": [10.5, 10.5, 30.0], "elements": "O Si O O O O Si O O O Si O O O Si O O Si O Si O Si O O O Si O Si Si O Si Si O O O O Si O O O O O Si O O O O O Si Si Si Si O O O O O O O O Si O O Si Si Si O O Si O Si O Hf O O O Hf Hf Hf O O O Hf Hf O O O Hf Hf O O Hf O O O O Hf O O Hf Hf Hf O O O O O O Hf O Hf O O O O O Hf O Hf Hf O Hf O Hf O O O O O O Hf O Hf O O O O O Hf Hf O O O O O O O O Al O O O O P O P Al O O Al O O O P Al O P O", "tags": "101011110110010110111010100010111101110000100001001010100100000101101100222222211122122112121111122112221122211121212121212121212211221212111211111111111111111111111111", "positions_angstrom": [[4.077, 1.672, 12.309], [9.276, 6.598, 9.012], [1.095, 9.296, 10.141], [2.996, 5.014, 5.295], [8.39, 1.705, 11.461], [3.758, 7.653, 13.477], [3.34, 6.844, 12.162], [10.402, 0.116, 12.083], [1.563, 6.036, 7.026], [8.836, 6.314, 10.519], [10.346, 10.266, 10.49], [9.256, 2.443, 7.58], [2.486, 1.594, 9.02], [8.702, 0.464, 13.936], [8.118, 1.306, 7.469], [8.729, 9.968, 10.251], [4.242, 5.483, 12.202], [5.619, 5.34, 8.566], [2.813, 10.069, 11.811], [2.733, 9.227, 10.435], [6.291, 1.82, 13.572], [3.418, 9.474, 7.55], [1.878, 1.507, 13.529], [8.483, 7.932, 8.494], [3.679, -0.108, 14.326], [4.455, 5.193, 5.998], [5.246, 6.572, 5.636], [1.819, 4.564, 6.363], [8.46, -0.033, 15.409], [4.248, 5.209, 7.656], [3.116, 0.606, 13.006], [1.186, 2.294, 9.691], [1.54, 4.152, 13.474], [1.76, 6.446, 12.244], [0.328, 7.123, 8.959], [6.934, 5.396, 12.427], [9.357, 1.22, 12.658], [1.459, 2.762, 11.216], [0.644, 3.569, 8.867], [4.739, 2.2, 7.712], [10.146, 8.079, 6.585], [4.772, 8.794, 6.974], [0.92, 5.637, 13.326], [6.522, 4.073, 8.047], [7.016, 1.912, 6.435], [3.622, 9.763, 9.152], [6.17, 6.789, 8.094], [6.207, 0.62, 11.142], [5.922, 2.996, 6.956], [5.887, 7.631, 6.721], [7.642, 0.718, 10.371], [8.675, 8.676, 7.068], [4.683, 4.274, 18.334], [8.685, 10.321, 7.117], [0.052, 1.143, 9.667], [0.257, 4.085, 6.26], [2.465, 3.141, 6.884], [3.354, 7.758, 10.806], [2.119, 8.528, 7.403], [7.323, 1.287, 8.884], [10.026, 3.853, 7.713], [3.101, 0.407, 6.816], [5.366, 3.873, 5.696], [5.654, 4.893, 11.617], [0.922, 7.451, 7.465], [5.651, 1.844, 12.109], [5.767, 3.295, 11.431], [9.201, 5.213, 8.114], [1.159, 2.744, 12.803], [5.556, 5.464, 10.121], [3.167, 1.871, 7.564], [7.318, 8.254, 6.231], [10.203, 2.214, 23.137], [8.848, 9.218, 24.598], [3.598, 5.714, 24.608], [8.848, 5.713, 24.599], [10.216, 5.713, 23.13], [7.546, 3.961, 24.236], [10.216, 9.215, 23.129], [4.708, 9.012, 20.969], [9.717, 9.268, 20.975], [4.568, 7.233, 18.692], [2.301, 7.463, 24.237], [7.553, 7.464, 24.229], [9.722, 6.794, 18.69], [8.79, 0.478, 22.647], [6.398, 2.216, 24.665], [8.197, 4.145, 17.052], [2.741, 8.524, 18.036], [3.54, 3.956, 22.656], [2.526, 1.556, 20.235], [2.293, 0.466, 24.244], [7.914, 3.146, 15.516], [2.35, 7.796, 19.823], [7.42, 5.047, 20.344], [6.579, 8.235, 17.34], [5.947, 8.833, 19.101], [1.146, 2.214, 24.667], [6.069, 3.961, 22.852], [5.696, 4.228, 20.188], [1.929, 3.231, 20.95], [4.964, 5.714, 23.135], [0.82, 3.961, 22.854], [6.408, 5.719, 24.657], [4.08, 9.86, 18.654], [10.558, 2.506, 21.06], [3.552, 7.466, 22.653], [6.068, 0.468, 22.853], [4.951, 2.215, 23.144], [9.726, 0.724, 18.823], [4.265, 0.714, 20.168], [9.607, 3.852, 18.546], [6.409, 9.212, 24.659], [9.06, 9.046, 17.956], [6.078, 7.466, 22.841], [7.894, 2.289, 20.73], [7.546, 0.467, 24.236], [5.011, 2.467, 21.01], [4.963, 9.216, 23.137], [5.239, 6.66, 16.864], [3.589, 2.217, 24.625], [9.102, 7.43, 20.512], [8.79, 3.955, 22.648], [9.011, 3.879, 20.51], [1.156, 5.717, 24.661], [7.159, 0.593, 16.055], [3.597, 9.217, 24.609], [4.655, 5.774, 20.988], [0.82, 0.468, 22.854], [3.538, 0.478, 22.658], [8.394, 7.275, 17.02], [7.29, 7.804, 20.073], [2.295, 3.961, 24.244], [8.84, 2.216, 24.616], [1.699, 4.502, 19.575], [0.83, 7.465, 22.844], [10.036, 5.643, 21.072], [8.803, 7.466, 22.643], [8.475, 0.473, 20.453], [0.505, 5.3, 18.16], [6.654, 0.076, 19.83], [1.156, 9.211, 24.66], [9.484, 5.625, 16.524], [7.019, 5.736, 17.479], [7.969, 7.761, 13.039], [1.844, 6.754, 17.19], [3.716, 5.595, 15.914], [9.855, 5.77, 13.165], [4.29, 8.832, 14.568], [1.546, 4.467, 16.584], [5.3, 2.837, 16.239], [1.027, 9.684, 17.829], [9.827, 0.223, 16.33], [2.209, 5.725, 16.015], [8.375, 8.757, 15.318], [5.294, 2.942, 17.743], [3.79, 7.403, 20.735], [4.035, 8.24, 16.273], [6.955, 6.808, 15.232], [6.592, 2.05, 15.199], [6.074, 8.947, 14.268], [10.086, 2.557, 13.146], [6.752, 3.11, 18.319], [7.254, 8.022, 14.315], [8.454, 6.186, 12.178], [4.64, 1.777, 18.432], [10.08, 10.17, 17.768], [1.472, 6.286, 14.807]]}, "run_times": ["melt and quench of 2 cells with the learned potential PET-MAD, 64 runs (168 atoms): 2,604 to 7,128 s each on 4 vCPUs (AMD EPYC, Intel Xeon).", "r²SCAN relaxation, 127 runs (168 atoms): 114 to 1,436 s each on 16 vCPUs (AMD EPYC, Intel Xeon).", "HSE06 single point, 4 runs (168 atoms): 409 to 771 s each on 16 vCPUs (AMD EPYC, Intel Xeon)."]}